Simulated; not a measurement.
{"formula": "Mg2ScPaN4", "space_group": "P2/m", "property": "band gap", "method": {"name": "HSE06, without phonons or spin–orbit coupling, but for the values that name the coupling", "program": "dft", "known_error": "In our three tests on gaps that end in an empty f level, HSE06 without spin–orbit coupling lay 0 to 1.1 eV above the measured optical gap."}, "notes": ["HSE06's band edges were sought on its k-mesh, at points where the ground state's bands lie at or near their edges, and where its own levels pointed to a narrower gap. So a place that symmetry doesn't fix is usually taken from those bands, and is only rough.", "The change that spin–orbit coupling makes to the gap is from HSE06 made self-consistent with it.", "Coordinates of k are in the reciprocal axes of the conventional cell.", "The remaining notes are on the crystal's structure and ground state.", "Few compounds of Pa have been made, so a missing competing phase is likelier than usual."], "structure": {"cell": {"a": 5.464, "b": 3.368, "c": 5.665, "beta": 108.82}, "sites": [["Mg", "1a", 0, 0, 0], ["Mg", "1f", 0, 0.5, 0.5], ["Sc", "1e", 0.5, 0.5, 0], ["Pa", "1g", 0.5, 0, 0.5], ["N", "2m", 0.2631, 0, 0.754], ["N", "2n", 0.2584, 0.5, 0.2514]], "relaxed_in": "r²SCAN", "starting_structure": "a calculated one from the Alexandria database"}, "values": {"band_gap_eV": 2.6, "gap_type": "indirect", "valence_top_at": "zone-boundary point k = (0, 0.5, 0.5)", "conduction_bottom_at": "Γ", "least_direct_gap_eV": 3.18, "least_direct_gap_at": "near k = (0.3, 0, −0.45)", "band_gap_with_spin_orbit_eV": 2.32, "least_direct_gap_with_spin_orbit_eV": 3.17}, "ground_state": {"method": "r²SCAN", "program": "dft", "energy_above_hull_meV_per_atom": 56, "band_gap_eV": 1.64, "band_gap_with_spin_orbit_eV": 1.41, "magnetic_order": "none"}, "run_times": {"this_property": ["HSE06 single point with band energies, 2 runs (8 atoms): 19 s (45 k-points, bands at 3 k-points) and 69 s (96 k-points, bands at 8 k-points) on 16 vCPUs (Intel Xeon).", "HSE06+SOC single point with band energies (8 atoms, 45 k-points, bands at 3 k-points): 2.2 min on 16 vCPUs (Intel Xeon).", "Together these used 58 vCPU-minutes."]}}